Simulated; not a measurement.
{"formula": "Ta8Rh", "space_group": "I4/mmm", "property": "relaxed structure and formation energy", "method": {"name": "r²SCAN", "program": "dft", "known_error": "On alloys and other crystals with few anions or none in our tests, it missed measured formation enthalpies by 0.05 eV per atom and volumes by 1.5% on average. Its competing phases and elements may have used any of our builds. Put on one zero, their energies agreed within 0.13 meV per atom in nine of ten, but about one magnetic run in fifty ended in another state."}, "notes": ["A learned potential took the relaxation's first steps, and DFT finished it. No distortion of lower symmetry was looked for, except any that an order of spins or orbitals brings, so the crystal may be unstable against one.", "The values with spin–orbit coupling rest on a further run, with no atom moved. All the others leave it out.", "The hull is built from a list of measured and predicted phases of these elements, in the same method. Most of those were relaxed by a learned potential and then loosely by DFT, which in a few left the potential's cell as it was.", "In our tests the cohesive energies of 22 transition metals missed by 0.4 eV per atom on average, and a compound carries its elements' errors in proportion.", "The states at the Fermi level are averaged over about 0.1 eV.", "A label such as Ta1 counts that element's sites, in the structure's order.", "The formation energy is relative to bcc Ta and fcc Rh.", "Our list of phases has no other structure of this formula, so none was compared."], "values": {"formation_energy_eV_per_atom": -0.165, "energy_above_hull_meV_per_atom": 2, "cohesive_energy_eV_per_atom": 7.84, "band_gap_eV": 0.0, "states_at_fermi_level_per_eV_per_atom": 0.81, "unenhanced_sommerfeld_coefficient_mJ_per_K2_per_mol_of_atoms": 1.9, "density_g_per_cm3": 16.39, "volume_Å3_per_atom": 17.46, "magnetic_order": "none", "formation_energy_with_spin_orbit_eV_per_atom": -0.168, "band_gap_with_spin_orbit_eV": 0.0, "states_at_fermi_level_with_spin_orbit_per_eV_per_atom": 0.84, "dimensions_of_bonding": 3, "is_polar": false, "nearest_neighbours_Å": {"Ta–Rh": 2.81, "Ta–Ta": 2.82}, "neighbours": {"Ta1": "2 Rh at 2.81 Å and 12 Ta at 2.82 to 3.33 Å", "Ta2": "13 Ta (8 at 2.82 to 2.84 and 5 at 3.25 to 3.33 Å) and 1 Rh at 3.23 Å", "Rh": "12 Ta (8 at 2.81 and 4 at 3.23 Å)"}, "shortest_distances_of_other_pairs_Å": {"Rh–Rh": 3.33}, "lowest_mixture_of_other_formulas": [{"formula": "Ta5Rh", "space_group": "C2/m", "share_of_atoms": 0.667, "formation_energy_eV_per_atom": -0.247, "structure_is_from": "Alexandria"}, {"formula": "Ta", "space_group": "P-42_1m", "share_of_atoms": 0.333, "formation_energy_eV_per_atom": -0.01, "lies_below_the_elements_reference": true, "structure_is_from": "the Materials Project"}], "energy_above_that_mixture_meV_per_atom": 2}, "structure": {"cell": {"a": 9.713, "c": 3.33}, "sites": [["Ta", "8h", 0.335, 0.335, 0], ["Ta", "8i", 0.3322, 0, 0], ["Rh", "2a", 0, 0, 0]], "relaxed_in": "r²SCAN", "before_relaxation": {"source": "a calculated one from the Alexandria database", "space_group": "I4/mmm", "cell": {"a": 9.77, "c": 3.342}, "sites": [["Ta", "8h", 0.3349, 0.3349, 0], ["Ta", "8i", 0.3318, 0, 0], ["Rh", "2a", 0, 0, 0]]}}, "notes_on_the_results": {"notes": ["The relaxed crystal is itself among the listed phases, one from Alexandria.", "No lower state came from starting with parallel or opposed spins."]}, "run_times": {"relaxation_and_ground_state": ["The learned potential PET-MAD, first guess at the structure, which DFT may not use (9 atoms): 10 s on 4 vCPUs (Intel Xeon).", "r²SCAN single point, 10 runs (9 atoms): from 7 s (375 k-points, light settings) to 18 s (375 k-points, spin-polarised, light settings) on 4 vCPUs (AMD EPYC), summing to 2.1 min.", "r²SCAN single point, 8 runs (spin-polarised, light settings): from 11 s to 30 s (both of those: 18 atoms, 160 k-points) on 16 vCPUs (AMD EPYC), summing to 2.0 min.", "r²SCAN relaxation (9 atoms, 375 k-points, 7 steps): 12 s on 16 vCPUs (AMD EPYC).", "r²SCAN single point with band energies (9 atoms, 375 k-points, bands at 134 k-points): 8 s on 16 vCPUs (AMD EPYC).", "r²SCAN single point with density of states (9 atoms, 135 k-points, 1,080-point k-mesh for the density of states): 15 s on 4 vCPUs (AMD EPYC).", "r²SCAN+SOC single point with density of states (9 atoms, 135 k-points, 1,080-point k-mesh for the density of states): 12 s on 16 vCPUs (AMD EPYC).", "Together these used 52 vCPU-minutes."]}}